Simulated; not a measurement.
{"formula": "K4CaPu3O12", "space_group": "Im-3m", "property": "electric field gradients and quadrupole couplings", "method": {"name": "r²SCAN+U (U = 1 eV on Pu)", "program": "dft", "known_error": "In our tests on 74 crystals, none a known magnet or with a U, 83 quadrupole couplings lay typically 10% from the measured ones, but small ones can be far off, and in four salts with nearly degenerate d orbitals Fe's Mössbauer splittings were mostly 1.6 to 3 times too large."}, "notes": ["The gradients are for atoms at rest. Vzz is the tensor's principal value of largest size. A coupling is the size of eQVzz/h, for the isotope's tabulated quadrupole moment Q (Stone, IAEA, INDC(NDS)-0833, 2021). A site's number counts its element's sites in the structure's order.", "Spin–orbit coupling is left out, which can move the gradients at and beside Pu. In our tests it moved some heavy elements' by next to nothing, and Bi's in Bi₂Se₃ by over half.", "The remaining notes are on the crystal's structure and ground state.", "r²SCAN+U can choose the wrong magnetic order, or give one to a crystal that really has none."], "caution": "The crystal's structure or ground state is in some doubt; see the notes after the results.", "values": {"sites": {"K": {"Vzz_1e21_V_per_m2": 1.16, "asymmetry": 0.49, "isotope": "39K", "quadrupole_coupling_size_MHz": 1.7, "highest_NQR_line_MHz": 0.881}, "Ca": {"Vzz_1e21_V_per_m2": -0.036, "asymmetry": 0.0, "isotope": "43Ca", "quadrupole_coupling_size_MHz": 0.035, "highest_NQR_line_MHz": 0.008}, "Pu": {"Vzz_1e21_V_per_m2": null}, "O1": {"Vzz_1e21_V_per_m2": 4.45, "asymmetry": 0.21, "isotope": "17O", "quadrupole_coupling_size_MHz": 2.76, "highest_NQR_line_MHz": 0.82}, "O2": {"Vzz_1e21_V_per_m2": 4.74, "asymmetry": 0.13, "isotope": "17O", "quadrupole_coupling_size_MHz": 2.93, "highest_NQR_line_MHz": 0.877}}}, "structure": {"cell": {"a": 8.516}, "sites": [["K", "8c", 0.25, 0.25, 0.25], ["Ca", "2a", 0, 0, 0], ["Pu", "6b", 0, 0.5, 0.5], ["O", "12d", 0.25, 0, 0.5], ["O", "12e", 0.275, 0, 0]], "relaxed_in": "r²SCAN+U (U = 1 eV on Pu)", "starting_structure": "a calculated one from the Alexandria database"}, "ground_state": {"method": "r²SCAN+U", "program": "dft", "energy_above_hull_meV_per_atom": 0, "magnetic_order": "ferromagnetic"}, "notes_on_the_results": {"notes": ["In 10²¹ V/m², Vzz comes out as +51.3 (asymmetry 0.12) at Pu. That isn't given as a value, since the f shell may be partly filled, and this calculation can't be relied on for which of its orbitals are filled.", "The gradients are those of the magnetic state, whose order, uneven filling of the orbitals or slight distortion can give a site a gradient or an asymmetry that the structure's symmetry forbids. Where it makes a site's atoms differ, the largest is given. Vzz runs from +0.96 to +1.16 at K. An NQR line leaves out the hyperfine field of that order, which would split it.", "The remaining notes are on the crystal's structure and ground state.", "The ground state's moments on plutonium are the spins alone, without the orbital moments that spin–orbit coupling brings. The real moments on plutonium, and their order, may be quite different, or they may vanish.", "An order of the f orbitals shifts atoms by up to 0.09 Å, which is averaged out in the structure that is given.", "The electrons with a U may settle in several states, and this is the lowest that a search found in this cell."]}, "run_times": {"this_property": ["r²SCAN+U single point with electric field gradients (20 atoms, 160 k-points, spin-polarised): 21 s on 16 vCPUs (AMD EPYC)."]}}